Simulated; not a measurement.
{"material": "amorphous Hf₀.₉P₀.₁O₂.₀₅ on SiGe₃", "family": "amorphous insulators on silicon, germanium and other cubic channels", "design": {"channel": "SiGe3", "host": "Hf", "guest": "P", "share": 0.1, "nitrogen": 0}, "what": "one periodic stack of amorphous Hf₀.₉P₀.₁O₂.₀₅ and SiGe₃(001), with two interfaces", "formula": "Hf36Ge64O98P4Si24", "method": "A stack is periodic, with two abrupt interfaces on SiGe₃(001), and has no native oxide, interlayer, hydrogen or fixed charge. The insulator has just enough extra anions to take the electrons of the faces' cut bonds. The channel is an unstrained, ordered cell of eight atoms, and not a random alloy. The insulator was melted and quenched between the faces by the learned potential PET-MAD, with every mass set to 25 u, under restraints that keep the channel whole, its back bonds free of anions, the anions apart and the film unpolarised. Then r²SCAN relaxed it for up to about eight steps at one k-point, with the channel's inner planes held, and lined up the two sides by the potentials at their atoms. The insulator's edges are medians over 6 cells of the glass alone, which PET-MAD quenched and r²SCAN relaxed. They are from PBE0 with 1/ε∞ of exact exchange, in one snapshot of PET-MAD's zero-point and 300 K vibrations. The channel's edges are HSE06's at r²SCAN's lattice, with the valence edge raised as spin–orbit coupling raises r²SCAN's. The code is our DFT code, but for the channel's lattice and spin–orbit shift and the glass's ε∞, which are VASP's.", "check_against_measurements": {"summary": "This method failed its check, against internal photoemission from one group on 12 channels and photoemission from seven groups on silicon. Between channels, a change in the insulator's conduction edge over the channel's valence edge was 0.68 eV off (root mean square), where 0.5 was allowed and predicting no change gives 0.70. A change of insulator was 0.69 eV off for electrons, against 0.64, and 0.87 for holes, against 0.92. Without silica, both were about twice as far off as predicting no change. Against internal photoemission, the conduction edges of insulators other than silica lay 0.5 eV too low on silicon, on average, and 0.5 eV too high on germanium. Barriers for holes were 0.7 eV too high on average, and Al₂O₃'s and HfO₂'s on silicon 0.9 to 2.3 eV too high. Nine of the alloy channels weren't compared, SiGe among them. The channel's gap, which the barrier for electrons subtracts, is unchecked, as are the density, the permittivity and the bonds.", "properties": {}}, "caveats": ["The potential feels no long-range field, and it sets where the ions near the interface end up, and so the interface's dipole. Melting eight pairs again in r²SCAN moved their mean barriers by up to 0.7 eV, and the standard errors leave that out.", "A stack has a gap if r²SCAN gives it over 0.3 eV at its one k-point. The others are averaged in, and the mean is unsound if they are the majority.", "By our own rule, a cell is partly crystallised if its cations' strongest Bragg peak is over half a perfect crystal's. Glassy ones have 0.15 to 0.4 of it, and some lie between.", "The hybrid's gaps of these glasses can miss those of real films by about 2 eV either way. Silica's is 9.9 eV against a measured 8.9 (Afanas'ev and Stesmans, 2000)."], "this_stack": {"electron_barrier_ev": 3.043, "hole_barrier_ev": 2.536, "r2scan_gap_at_one_k_point_ev": 0.37}, "mean_of_all_stacks": {"electron_barrier_ev": 2.547, "hole_barrier_ev": 3.034, "percent_with_a_gap": 100.0}, "partly_crystallised": false, "strongest_bragg_peak_of_the_cations": 0.393, "mean_atom_of_the_channel_faces": {"bonds_to_insulator_anions": 1.938, "bonds_to_insulator_cations": 0.0, "bonds_along_the_face": 0.0, "share_with_under_four_bonds": 0.062}, "largest_force_left_ev_angstrom": 0.131, "quench_ps": 14.1, "structure_from_learned_potential": {"lattice_angstrom": [[11.229, 0.0, 0.0], [0.0, 11.229, 0.0], [0.0, 0.0, 31.178]], "sites_fractional": [["Ge", 0.0189, 0.0112, 0.4449], ["Ge", 0.2307, 0.2201, 0.4514], ["Ge", 0.0361, 0.5254, 0.4425], ["Ge", 0.2513, 0.7391, 0.4412], ["Ge", 0.5262, 0.0287, 0.4587], ["Ge", 0.7465, 0.2331, 0.4492], ["Ge", 0.5062, 0.4871, 0.4446], ["Ge", 0.7063, 0.7144, 0.4633], ["Ge", 0.3808, 0.1175, 0.4072], ["Ge", 0.3798, 0.614, 0.3999], ["Ge", 0.8727, 0.1159, 0.4025], ["Ge", 0.8654, 0.6296, 0.4101], ["Si", 0.1375, 0.3707, 0.4039], ["Si", 0.1329, 0.8784, 0.4012], ["Si", 0.6367, 0.3688, 0.4023], ["Si", 0.6229, 0.875, 0.4128], ["Si", 0.255, 0.0015, 0.3598], ["Si", 0.2502, 0.4948, 0.3586], ["Si", 0.7448, 0.9902, 0.3622], ["Si", 0.7527, 0.5007, 0.3612], ["Ge", 1.0, 0.2514, 0.3612], ["Ge", 0.9972, 0.7525, 0.362], ["Ge", 0.5001, 0.2503, 0.3612], ["Ge", 0.5046, 0.755, 0.3621], ["Ge", 0.1264, 0.1236, 0.3151], ["Ge", 0.3736, 0.3764, 0.3151], ["Ge", 0.1264, 0.6236, 0.3151], ["Ge", 0.3736, 0.8764, 0.3151], ["Ge", 0.6264, 0.1236, 0.3151], ["Ge", 0.8736, 0.3764, 0.3151], ["Ge", 0.6264, 0.6236, 0.3151], ["Ge", 0.8736, 0.8764, 0.3151], ["Ge", 0.0014, 0.9986, 0.2691], ["Ge", 0.2486, 0.2514, 0.2691], ["Ge", 0.0014, 0.4986, 0.2691], ["Ge", 0.2486, 0.7514, 0.2691], ["Ge", 0.5014, 0.9986, 0.2691], ["Ge", 0.7486, 0.2514, 0.2691], ["Ge", 0.5014, 0.4986, 0.2691], ["Ge", 0.7486, 0.7514, 0.2691], ["Ge", 0.3736, 0.1236, 0.2241], ["Ge", 0.3736, 0.6236, 0.2241], ["Ge", 0.8736, 0.1236, 0.2241], ["Ge", 0.8736, 0.6236, 0.2241], ["Si", 0.1264, 0.3764, 0.2241], ["Si", 0.1264, 0.8764, 0.2241], ["Si", 0.6264, 0.3764, 0.2241], ["Si", 0.6264, 0.8764, 0.2241], ["Si", 0.2486, 0.9986, 0.1801], ["Si", 0.2486, 0.4986, 0.1801], ["Si", 0.7486, 0.9986, 0.1801], ["Si", 0.7486, 0.4986, 0.1801], ["Ge", 0.0014, 0.2514, 0.1801], ["Ge", 0.0014, 0.7514, 0.1801], ["Ge", 0.5014, 0.2514, 0.1801], ["Ge", 0.5014, 0.7514, 0.1801], ["Ge", 0.1264, 0.1236, 0.1351], ["Ge", 0.3736, 0.3764, 0.1351], ["Ge", 0.1264, 0.6236, 0.1351], ["Ge", 0.3736, 0.8764, 0.1351], ["Ge", 0.6264, 0.1236, 0.1351], ["Ge", 0.8736, 0.3764, 0.1351], ["Ge", 0.6264, 0.6236, 0.1351], ["Ge", 0.8736, 0.8764, 0.1351], ["Ge", 0.9958, 0.0058, 0.0889], ["Ge", 0.2477, 0.2503, 0.0882], ["Ge", 0.9986, 0.5043, 0.0875], ["Ge", 0.2513, 0.7453, 0.0886], ["Ge", 0.5007, 0.0034, 0.0885], ["Ge", 0.7541, 0.2463, 0.0882], ["Ge", 0.4992, 0.5044, 0.0896], ["Ge", 0.7518, 0.7461, 0.0893], ["Ge", 0.3685, 0.122, 0.0417], ["Ge", 0.3754, 0.6193, 0.04], ["Ge", 0.8776, 0.1261, 0.0374], ["Ge", 0.8699, 0.6255, 0.0389], ["Si", 0.1308, 0.3838, 0.0445], ["Si", 0.1168, 0.8713, 0.0503], ["Si", 0.6323, 0.3834, 0.0503], ["Si", 0.6389, 0.8819, 0.0481], ["Si", 0.2513, 0.9688, 0.0051], ["Si", 0.2817, 0.4631, 0.997], ["Si", 0.7772, 0.9683, 0.9976], ["Si", 0.7556, 0.4767, 0.998], ["Ge", 0.988, 0.2885, 0.9957], ["Ge", 0.0055, 0.7569, 0.9975], ["Ge", 0.5018, 0.2677, 0.0071], ["Ge", 0.49, 0.7832, 0.0051], ["O", 0.6937, 0.6384, 0.726], ["O", 0.9532, 0.1, 0.7215], ["Hf", 0.2115, 0.2821, 0.8226], ["O", 0.2062, 0.4, 0.7728], ["O", 0.0495, 0.3046, 0.8476], ["Hf", 0.1426, 0.7452, 0.7351], ["O", 0.8297, 0.262, 0.6879], ["O", 0.3605, 0.6736, 0.8431], ["O", 0.287, 0.8943, 0.6082], ["O", 0.9598, 0.9367, 0.488], ["Hf", 0.6454, 0.5524, 0.5469], ["Hf", 0.0173, 0.652, 0.8448], ["Hf", 0.3702, 0.3633, 0.5396], ["O", 0.8135, 0.0537, 0.6579], ["O", 0.4857, 0.8374, 0.8701], ["Hf", 0.8687, 0.3563, 0.8345], ["O", 0.388, 0.3686, 0.9884], ["P", 0.4244, 0.7205, 0.8823], ["O", 0.3546, 0.1533, 0.8202], ["Hf", 0.6264, 0.6738, 0.6588], ["O", 0.4593, 0.4665, 0.792], ["Hf", 0.2029, 0.8851, 0.9059], ["O", 0.3598, 0.8757, 0.0053], ["Hf", 0.2976, 0.7071, 0.6276], ["Hf", 0.7854, 0.0801, 0.8592], ["Hf", 0.7557, 0.2641, 0.7491], ["O", 0.8533, 0.3749, 0.9842], ["P", 0.4978, 0.8208, 0.7595], ["O", 0.7209, 0.89, 0.8744], ["O", 0.0156, 0.4815, 0.496], ["O", 0.2997, 0.2721, 0.6916], ["O", 0.2196, 0.9871, 0.5286], ["O", 0.9047, 0.759, 0.7816], ["Hf", 0.939, 0.9436, 0.7556], ["O", 0.1451, 0.6349, 0.4665], ["O", 0.8944, 0.8856, 0.9828], ["O", 0.6636, 0.6435, 0.8253], ["O", 0.5143, 0.2949, 0.6536], ["Hf", 0.1334, 0.6046, 0.5354], ["O", 0.6314, 0.4866, 0.653], ["O", 0.951, 0.5149, 0.8107], ["O", 0.6771, 0.493, 0.9539], ["O", 0.7769, 0.9704, 0.5493], ["Hf", 0.0404, 0.4611, 0.7563], ["O", 0.0132, 0.1731, 0.6539], ["O", 0.5396, 0.8154, 0.9543], ["O", 0.6797, 0.1112, 0.7335], ["P", 0.895, 0.1479, 0.6764], ["Hf", 0.383, 0.1645, 0.6484], ["O", 0.7088, 0.9955, 0.9538], ["O", 0.0582, 0.2955, 0.9464], ["O", 0.8347, 0.301, 0.488], ["O", 0.8449, 0.9683, 0.8092], ["O", 0.2438, 0.5408, 0.6402], ["Hf", 0.1456, 0.9208, 0.6426], ["Hf", 0.1456, 0.4018, 0.905], ["O", 0.0114, 0.613, 0.7236], ["Hf", 0.6808, 0.8438, 0.5766], ["O", 0.861, 0.8129, 0.5961], ["Hf", 0.9449, 0.9132, 0.5511], ["O", 0.0179, 0.7414, 0.5451], ["O", 0.5967, 0.2353, 0.9641], ["O", 0.5403, 0.8499, 0.7142], ["Hf", 0.1723, 0.1363, 0.5533], ["O", 0.6062, 0.5813, 0.4773], ["O", 0.1043, 0.1313, 0.4665], ["O", 0.5145, 0.6303, 0.8999], ["O", 0.271, 0.7008, 0.5617], ["O", 0.6651, 0.8497, 0.6428], ["O", 0.5955, 0.8638, 0.7903], ["O", 0.6696, 0.6595, 0.5955], ["O", 0.2458, 0.4521, 0.848], ["O", 0.8107, 0.2437, 0.8884], ["O", 0.8034, 0.1981, 0.8094], ["O", 0.4714, 0.6882, 0.7649], ["O", 0.0272, 0.2377, 0.5526], ["O", 0.4173, 0.044, 0.9182], ["O", 0.4606, 0.9938, 0.5062], ["O", 0.459, 0.6832, 0.6475], ["Hf", 0.1356, 0.2003, 0.706], ["O", 0.7757, 0.4472, 0.5562], ["O", 0.1716, 0.1528, 0.7688], ["Hf", 0.2681, 0.4572, 0.6924], ["O", 0.5087, 0.0536, 0.6604], ["O", 0.4229, 0.3976, 0.479], ["O", 0.2212, 0.9681, 0.8524], ["O", 0.4474, 0.4711, 0.6972], ["O", 0.7256, 0.4091, 0.7929], ["O", 0.0521, 0.7994, 0.893], ["O", 0.2377, 0.462, 0.5444], ["Hf", 0.4311, 0.183, 0.8789], ["O", 0.0962, 0.7455, 0.6281], ["Hf", 0.3532, 0.8706, 0.5388], ["O", 0.2231, 0.497, 0.9524], ["Hf", 0.8766, 0.8462, 0.9126], ["O", 0.7247, 0.7256, 0.5193], ["O", 0.147, 0.669, 0.7997], ["O", 0.7729, 0.715, 0.9388], ["P", 0.5556, 0.4029, 0.6795], ["O", 0.0057, 0.8386, 0.7036], ["O", 0.5089, 0.8329, 0.5655], ["Hf", 0.5676, 0.9497, 0.9131], ["O", 0.3827, 0.894, 0.7697], ["O", 0.1207, 0.9092, 0.7695], ["O", 0.0437, 0.5388, 0.8904], ["O", 0.3215, 0.7539, 0.9143], ["O", 0.5061, 0.457, 0.5612], ["O", 0.77, 0.4613, 0.8788], ["O", 0.9301, 0.33, 0.7631], ["Hf", 0.6992, 0.6172, 0.8949], ["Hf", 0.6109, 0.5369, 0.7756], ["Hf", 0.7514, 0.8057, 0.8152], ["Hf", 0.2615, 0.006, 0.7939], ["O", 0.7889, 0.8816, 0.7253], ["O", 0.2682, 0.2615, 0.8872], ["O", 0.8389, 0.6474, 0.6575], ["O", 0.1875, 0.9813, 0.9588], ["O", 0.6239, 0.3727, 0.7217], ["O", 0.9107, 0.0123, 0.8966], ["O", 0.6078, 0.0972, 0.8739], ["O", 0.2416, 0.8016, 0.6859], ["O", 0.2506, 0.5915, 0.7342], ["O", 0.8523, 0.7144, 0.8632], ["Hf", 0.3097, 0.5538, 0.7991], ["O", 0.2694, 0.2334, 0.5066], ["O", 0.009, 0.5203, 0.5757], ["O", 0.5325, 0.3275, 0.8839], ["O", 0.6321, 0.1428, 0.4718], ["O", 0.3411, 0.7851, 0.4825], ["O", 0.0989, 0.3764, 0.6997], ["O", 0.0613, 0.0015, 0.5912], ["Hf", 0.9524, 0.6684, 0.6074], ["Hf", 0.6529, 0.985, 0.6889], ["Hf", 0.6766, 0.3298, 0.9168], ["O", 0.3159, 0.2096, 0.5885], ["Hf", 0.8592, 0.7127, 0.7154], ["Hf", 0.9277, 0.3746, 0.5362], ["O", 0.2246, 0.0704, 0.6711]]}, "structure_after_r2scan": {"lattice_angstrom": [[11.229, 0.0, 0.0], [0.0, 11.229, 0.0], [0.0, 0.0, 31.178]], "sites_fractional": [["Ge", 0.02, 0.015, 0.4465], ["Ge", 0.2324, 0.2254, 0.4455], ["Ge", 0.0265, 0.5176, 0.4396], ["Ge", 0.2397, 0.7382, 0.4428], ["Ge", 0.5104, 0.0228, 0.4553], ["Ge", 0.7307, 0.2349, 0.456], ["Ge", 0.5089, 0.4887, 0.4399], ["Ge", 0.7018, 0.7191, 0.4575], ["Ge", 0.3798, 0.1194, 0.4033], ["Ge", 0.377, 0.6211, 0.4012], ["Ge", 0.868, 0.1227, 0.4079], ["Ge", 0.8621, 0.6286, 0.4088], ["Si", 0.1335, 0.3732, 0.4006], ["Si", 0.1315, 0.8823, 0.4023], ["Si", 0.6381, 0.366, 0.4017], ["Si", 0.6199, 0.8775, 0.4108], ["Si", 0.2534, 0.0003, 0.3585], ["Si", 0.252, 0.4981, 0.3579], ["Si", 0.7475, 0.9947, 0.3628], ["Si", 0.7519, 0.499, 0.3601], ["Ge", 0.9962, 0.2486, 0.3609], ["Ge", 0.9977, 0.7531, 0.362], ["Ge", 0.5014, 0.2516, 0.3593], ["Ge", 0.5036, 0.7558, 0.3608], ["Ge", 0.1264, 0.1236, 0.3151], ["Ge", 0.3736, 0.3764, 0.3151], ["Ge", 0.1264, 0.6236, 0.3151], ["Ge", 0.3736, 0.8764, 0.3151], ["Ge", 0.6264, 0.1236, 0.3151], ["Ge", 0.8736, 0.3764, 0.3151], ["Ge", 0.6264, 0.6236, 0.3151], ["Ge", 0.8736, 0.8764, 0.3151], ["Ge", 0.0014, 0.9986, 0.2691], ["Ge", 0.2486, 0.2514, 0.2691], ["Ge", 0.0014, 0.4986, 0.2691], ["Ge", 0.2486, 0.7514, 0.2691], ["Ge", 0.5014, 0.9986, 0.2691], ["Ge", 0.7486, 0.2514, 0.2691], ["Ge", 0.5014, 0.4986, 0.2691], ["Ge", 0.7486, 0.7514, 0.2691], ["Ge", 0.3736, 0.1236, 0.2241], ["Ge", 0.3736, 0.6236, 0.2241], ["Ge", 0.8736, 0.1236, 0.2241], ["Ge", 0.8736, 0.6236, 0.2241], ["Si", 0.1264, 0.3764, 0.2241], ["Si", 0.1264, 0.8764, 0.2241], ["Si", 0.6264, 0.3764, 0.2241], ["Si", 0.6264, 0.8764, 0.2241], ["Si", 0.2486, 0.9986, 0.1801], ["Si", 0.2486, 0.4986, 0.1801], ["Si", 0.7486, 0.9986, 0.1801], ["Si", 0.7486, 0.4986, 0.1801], ["Ge", 0.0014, 0.2514, 0.1801], ["Ge", 0.0014, 0.7514, 0.1801], ["Ge", 0.5014, 0.2514, 0.1801], ["Ge", 0.5014, 0.7514, 0.1801], ["Ge", 0.1264, 0.1236, 0.1351], ["Ge", 0.3736, 0.3764, 0.1351], ["Ge", 0.1264, 0.6236, 0.1351], ["Ge", 0.3736, 0.8764, 0.1351], ["Ge", 0.6264, 0.1236, 0.1351], ["Ge", 0.8736, 0.3764, 0.1351], ["Ge", 0.6264, 0.6236, 0.1351], ["Ge", 0.8736, 0.8764, 0.1351], ["Ge", 0.9889, 0.0098, 0.0888], ["Ge", 0.2455, 0.2518, 0.0887], ["Ge", 0.9986, 0.504, 0.0879], ["Ge", 0.2519, 0.744, 0.0888], ["Ge", 0.4981, 0.0048, 0.0892], ["Ge", 0.7514, 0.2484, 0.0889], ["Ge", 0.4961, 0.5065, 0.0894], ["Ge", 0.747, 0.7529, 0.0896], ["Ge", 0.3674, 0.1241, 0.0421], ["Ge", 0.3721, 0.6198, 0.038], ["Ge", 0.8695, 0.1288, 0.0365], ["Ge", 0.8566, 0.6153, 0.0398], ["Si", 0.1274, 0.3824, 0.0445], ["Si", 0.1256, 0.882, 0.0517], ["Si", 0.6267, 0.3816, 0.0504], ["Si", 0.6302, 0.8831, 0.0469], ["Si", 0.2537, 0.9765, 0.0038], ["Si", 0.276, 0.4618, 0.9974], ["Si", 0.7628, 0.9751, 0.9972], ["Si", 0.7462, 0.4688, 0.9971], ["Ge", 0.9839, 0.287, 0.9973], ["Ge", 0.9717, 0.7812, 0.0148], ["Ge", 0.4969, 0.2685, 0.0071], ["Ge", 0.4846, 0.7837, 0.0038], ["O", 0.6816, 0.645, 0.7212], ["O", 0.9352, 0.108, 0.7176], ["Hf", 0.1883, 0.2782, 0.822], ["O", 0.1856, 0.4012, 0.7743], ["O", 0.0293, 0.303, 0.8484], ["Hf", 0.1209, 0.7453, 0.7375], ["O", 0.8127, 0.276, 0.6876], ["O", 0.3515, 0.6643, 0.8438], ["O", 0.267, 0.887, 0.6116], ["O", 0.9597, 0.9388, 0.4887], ["Hf", 0.6594, 0.563, 0.5417], ["Hf", 0.0173, 0.6475, 0.8507], ["Hf", 0.3917, 0.3599, 0.5341], ["O", 0.7915, 0.0735, 0.6537], ["O", 0.4881, 0.8222, 0.8678], ["Hf", 0.8507, 0.3612, 0.8334], ["O", 0.3832, 0.3688, 0.9887], ["P", 0.4177, 0.7122, 0.882], ["O", 0.3379, 0.1541, 0.8172], ["Hf", 0.6145, 0.6715, 0.6536], ["O", 0.4452, 0.4757, 0.7887], ["Hf", 0.2141, 0.9017, 0.9064], ["O", 0.3541, 0.8762, 0.9985], ["Hf", 0.2825, 0.7062, 0.6351], ["Hf", 0.7689, 0.0831, 0.8576], ["Hf", 0.736, 0.2711, 0.7481], ["O", 0.8528, 0.3777, 0.9852], ["P", 0.4889, 0.8341, 0.7598], ["O", 0.7127, 0.89, 0.874], ["O", 0.0154, 0.4571, 0.4907], ["O", 0.2803, 0.2721, 0.6887], ["O", 0.1973, 0.989, 0.5375], ["O", 0.8841, 0.771, 0.7741], ["Hf", 0.9198, 0.951, 0.7521], ["O", 0.1305, 0.6269, 0.4606], ["O", 0.8849, 0.89, 0.9838], ["O", 0.6578, 0.6491, 0.8244], ["O", 0.4955, 0.2958, 0.6528], ["Hf", 0.1599, 0.6136, 0.5322], ["O", 0.611, 0.4861, 0.6494], ["O", 0.9448, 0.519, 0.8138], ["O", 0.6685, 0.4923, 0.9538], ["O", 0.7742, 0.9759, 0.5522], ["Hf", 0.0214, 0.4653, 0.7561], ["O", 0.9923, 0.1909, 0.6508], ["O", 0.5398, 0.808, 0.9529], ["O", 0.6612, 0.1195, 0.7305], ["P", 0.8756, 0.1623, 0.6736], ["Hf", 0.364, 0.1647, 0.6447], ["O", 0.6972, 0.9975, 0.9527], ["O", 0.0506, 0.2845, 0.9474], ["O", 0.8005, 0.3129, 0.4982], ["O", 0.8297, 0.9756, 0.8068], ["O", 0.2325, 0.5361, 0.6421], ["Hf", 0.1179, 0.9118, 0.6454], ["Hf", 0.1343, 0.394, 0.9066], ["O", 0.9892, 0.6174, 0.7238], ["Hf", 0.6674, 0.8533, 0.5745], ["O", 0.8389, 0.7765, 0.5816], ["Hf", 0.9362, 0.9022, 0.5511], ["O", 0.0295, 0.7344, 0.5436], ["O", 0.5835, 0.2359, 0.9618], ["O", 0.5217, 0.8746, 0.7149], ["Hf", 0.1763, 0.1558, 0.5428], ["O", 0.6113, 0.5819, 0.4718], ["O", 0.1125, 0.1341, 0.4685], ["O", 0.5054, 0.6203, 0.9004], ["O", 0.2803, 0.6964, 0.5699], ["O", 0.659, 0.85, 0.6406], ["O", 0.5912, 0.8737, 0.7894], ["O", 0.6204, 0.6677, 0.5883], ["O", 0.2283, 0.4471, 0.8491], ["O", 0.7869, 0.2472, 0.887], ["O", 0.7817, 0.2033, 0.8084], ["O", 0.4678, 0.7005, 0.7634], ["O", 0.0262, 0.2409, 0.5519], ["O", 0.39, 0.0172, 0.9103], ["O", 0.4088, 0.97, 0.4915], ["O", 0.4465, 0.6916, 0.6536], ["Hf", 0.1165, 0.2006, 0.7027], ["O", 0.8141, 0.5075, 0.5621], ["O", 0.1514, 0.1555, 0.7668], ["Hf", 0.2518, 0.4549, 0.6942], ["O", 0.4914, 0.0572, 0.6553], ["O", 0.4313, 0.3889, 0.4718], ["O", 0.2003, 0.9721, 0.8502], ["O", 0.4302, 0.4731, 0.6962], ["O", 0.7094, 0.419, 0.7915], ["O", 0.0554, 0.8056, 0.9004], ["O", 0.2714, 0.4732, 0.5354], ["Hf", 0.4111, 0.1732, 0.8754], ["O", 0.0778, 0.7332, 0.6292], ["Hf", 0.3306, 0.8696, 0.5458], ["O", 0.2162, 0.4906, 0.9523], ["Hf", 0.8776, 0.8519, 0.9109], ["O", 0.7074, 0.7401, 0.5131], ["O", 0.136, 0.675, 0.8028], ["O", 0.777, 0.7163, 0.9364], ["P", 0.537, 0.4049, 0.6778], ["O", 0.9949, 0.8465, 0.7002], ["O", 0.4964, 0.8801, 0.5639], ["Hf", 0.5584, 0.9412, 0.9105], ["O", 0.3724, 0.9007, 0.7735], ["O", 0.1006, 0.9129, 0.7682], ["O", 0.0299, 0.5325, 0.8958], ["O", 0.3183, 0.7563, 0.9134], ["O", 0.542, 0.4383, 0.5495], ["O", 0.7505, 0.4662, 0.8774], ["O", 0.9096, 0.3368, 0.7643], ["Hf", 0.6907, 0.6243, 0.8934], ["Hf", 0.5966, 0.5485, 0.7728], ["Hf", 0.7446, 0.8094, 0.8135], ["Hf", 0.2412, 0.0074, 0.7915], ["O", 0.7774, 0.8942, 0.7175], ["O", 0.2507, 0.2514, 0.8861], ["O", 0.8274, 0.6473, 0.6509], ["O", 0.1802, 0.9942, 0.9598], ["O", 0.6082, 0.3802, 0.7198], ["O", 0.8982, 0.0183, 0.8941], ["O", 0.5893, 0.0924, 0.8734], ["O", 0.2245, 0.7987, 0.6904], ["O", 0.2294, 0.5906, 0.7361], ["O", 0.8573, 0.7255, 0.8603], ["Hf", 0.291, 0.5491, 0.8], ["O", 0.283, 0.2391, 0.4995], ["O", 0.0434, 0.5115, 0.5709], ["O", 0.5091, 0.32, 0.8804], ["O", 0.6112, 0.139, 0.474], ["O", 0.283, 0.7519, 0.4961], ["O", 0.0811, 0.3786, 0.7011], ["O", 0.0204, 0.977, 0.5994], ["Hf", 0.947, 0.6473, 0.5995], ["Hf", 0.6375, 0.9939, 0.6856], ["Hf", 0.6524, 0.3338, 0.9134], ["O", 0.3156, 0.215, 0.5825], ["Hf", 0.8445, 0.7221, 0.7076], ["Hf", 0.9324, 0.3835, 0.5381], ["O", 0.2032, 0.0718, 0.6681]]}, "definitions": "The barrier for holes is the channel's valence edge less the insulator's, and that for electrons is the insulator's conduction edge less the channel's. By our own rule, the glass's valence edge passes over one filled level for every 20 anions, which in oxides usually puts it 0.2 to 0.7 eV under the highest, and with nitrogen can put it further. Its conduction edge passes over up to as many empty levels that are spread over fewer than ten atoms.", "run_times": ["r²SCAN and HSE06 on the channel's crystal in our DFT code (8 atoms): 227 s on 16 vCPUs (AMD EPYC).", "melt, quench and vibrations of the glass with PET-MAD, 6 runs (110 atoms): 2,249 to 2,726 s each on 4 vCPUs (AMD EPYC).", "r²SCAN relaxation of the glass in our DFT code, 6 runs (110 atoms): 255 to 842 s each on 16 vCPUs (AMD EPYC).", "levels of the glass in our DFT code, once with HSE06 and twice with dielectric-dependent PBE0, 6 runs (110 atoms): 584 to 987 s each on 16 vCPUs (AMD EPYC, Intel Xeon).", "melt and quench of the insulator on the channel with PET-MAD, 10 runs (226 atoms): 733 to 3,907 s each on 16 vCPUs (AMD EPYC, Intel Xeon).", "r²SCAN relaxation of the stack in our DFT code, 10 runs (226 atoms): 285 to 1,036 s each on 16 vCPUs (AMD EPYC, Intel Xeon)."]}